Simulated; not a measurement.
{"material": "Tb on InGaP₂(001)", "family": "semiconductors under one contact", "design": {"semiconductor": "InGaP2", "face": "(001)", "contact": "Tb"}, "name": "Tb on InGaP₂(001)", "semiconductor": "InGaP2", "semiconductor_face": "(001)", "contact": "Tb", "contact_structure": "hcp", "contact_space_group": "P6_3/mmc", "spin": "none, so any magnetic order is left out", "terminating_element": null, "segregated_element": null, "method": "Periodic cells of alternating semiconductor and contact, each with two interfaces and its own orientation of the contact, which takes the strain. The learned potential PET-MAD chose each cell's endings and arrangement. Our DFT code then relaxed all but the semiconductor's middle in r²SCAN (PAW, 480 eV). A barrier joins r²SCAN's Fermi level to the bulk's HSE06 band edges through the electrostatic potential in that middle, with spin–orbit coupling in the valence edge. It and the interface energy are means of the cell's two interfaces. The interface energy is against the bulk semiconductor and the strained contact, whose strain energy is the learned potential's, at the chemical potentials given, which are in the middle of any range that is left free, and against the pure element for any added atoms. That with no reservoir has each cell at the potentials that favour it least, of those that the two crystals allow with the difference between the two mixed elements held as given. A relaxation has settled once its forces are under 0.12 eV/Å and the next step promises under 0.03 eV, or once they are under 0.35 eV/Å and two steps have gained under 0.03 eV.", "check_against_measurements": {"summary": "The calculated electron barriers were compared with 84 published values, for cleanly laid metals and a few silicides on 16 semiconductors, and their difference between two semiconductors under one contact was 0.42 eV off (root mean square), or 0.38 eV without two partly finished cases. Diamond, SiC, GaN and ZnO were then set aside, as their barriers had been 0.6 to 1.2 eV off in separate checks of changing the contact, and on the other eleven it was 0.30 eV off, against 0.58 eV for predicting none, with barriers that were 0.16 eV too low on average, and nearly 0.4 eV on ZnS, ZnTe and CdTe. The difference between two contacts on one III–V crystal was worse than predicting none, and so was that between two nitrides or other such compounds on Si or Ge. On Ge, counting a later comparison, six of the seven contacts that were calculated under 0.35 eV measure 0.49 to 0.60. The ordered alloys, InAs, GaSb, AlSb, AlP, BP, BAs, BeTe, CdSe, the polar faces of CdS, compound contacts on any of these but Si and Ge, hole barriers, interface energies and the effect of changing the face are unchecked.", "properties": {"electron barrier": {"bar": "missed, with an error in a change of 0.42 eV, against a bar of 0.40 and 1.50 for predicting no change, once two partly finished cases are counted", "least_change_taken_as_resolved": "0.45 eV"}}, "failed": {"a barrier's change between two contacts on one III–V crystal": "an error in a change of 0.22 eV, against a bar of 0.40 and 0.17 for predicting no change", "a barrier's change between two nitrides or other such compounds on Si or Ge": "an error in a change of 0.36 eV, against a bar of 0.40 and 0.26 for predicting no change"}}, "known_limit": "Where our DFT code holds a lanthanide's 4f shell in the core, it uses pslibrary's PAW files with an added f projector. That projector was set by agreement with VASP, so a repeat in VASP isn't wholly independent.", "notes": ["the 4f electrons of Tb are held in the core, as for a trivalent atom", "every interface is clean and at 0 K; the search lets the outer 3 to 4 Å of each crystal mix, which for a reactive metal can take up most or all of the contact, as that may be only 11 Å thick", "the search is short and can miss the lowest arrangement, and the barriers have no image lowering or band bending", "the k-mesh is shifted to leave out the zone's centre, so states at a band's very edge aren't sampled; a negative barrier means that the Fermi level lies in the band, and its size is rough", "VASP supplied the band edges' small steps from the k-mesh to the true extrema, and the spin–orbit shift", "the learned potential was given Y in place of Tb", "the two mixed elements' chemical potentials differ as the energies of formation of InP and GaP do, or as nearly as the contact allows", "InGaP₂ is an ordered crystal, which stands for the alloy with equal parts"], "caution": "Some of these results are doubtful; see the notes after them.", "electron_barrier_eV": 0.7, "hole_barrier_eV": 1.04, "hse06_band_gap_eV": 1.73, "interface_energy_J_per_m2": -3.66, "interface_energy_with_no_reservoir_J_per_m2": -3.4, "values_are": "means over the cells", "cells_without_a_result": 0, "barrier_standard_error_eV": 0.56, "barrier_standard_error_is": "from the difference between a cell's two interfaces", "chemical_potentials_against_the_elements_eV": {"In": -0.35, "Ga": -0.64, "P": -0.35, "Tb": 0.0}, "cells": [{"contact_face": "(10-10)", "contact_strains_percent": [-2.0, -4.6], "area_angstrom2": 96.1, "formula": "Ga23In23P55Tb48", "electron_barrier_eV": 0.7, "hole_barrier_eV": 1.04, "interface_energy_J_per_m2": -3.66, "rough_electron_barriers_at_the_semiconductors_upper_and_lower_faces_from_the_field_in_its_middle_eV": [1.26, 0.14], "depth_of_the_deepest_atom_whose_bonding_differs_from_the_bulks_angstrom": 4.2, "k_mesh": [4, 4, 1], "largest_force_eV_per_angstrom": 0.087, "relaxation_settled": true, "thickest_mixed_layer_angstrom": 6.8, "contact_atoms": 48, "contact_atoms_over_3.6_angstrom_from_the_semiconductors": 7, "structure_from_the_learned_potential": {"lattice_angstrom": [[4.002, 8.004, 0.0], [-8.004, 8.004, 0.0], [-1.612, 4.78, 38.659]], "species": ["P", "Tb", "Tb", "Tb", "Tb", "P", "P", "P", "P", "Tb", "Tb", "In", "Tb", "Tb", "P", "Tb", "P", "Tb", "Tb", "In", "In", "In", "In", "Tb", "Tb", "P", "P", "P", "P", "P", "P", "Ga", "Ga", "Ga", "Ga", "Ga", "Ga", "P", "P", "P", "P", "P", "P", "In", "In", "In", "In", "In", "In", "P", "P", "P", "P", "P", "P", "Ga", "Ga", "Ga", "Ga", "Ga", "Ga", "P", "P", "P", "P", "P", "P", "In", "In", "In", "In", "In", "In", "P", "P", "P", "P", "P", "P", "Ga", "Ga", "Ga", "Ga", "Ga", "Ga", "P", "P", "P", "P", "P", "P", "In", "In", "In", "In", "In", "In", "P", "P", "P", "P", "Tb", "Tb", "Ga", "Ga", "Tb", "Tb", "P", "P", "P", "Tb", "Tb", "P", "Tb", "Ga", "P", "Tb", "Ga", "Tb", "Tb", "Tb", "Tb", "P", "Ga", "P", "Tb", "Tb", "Tb", "P", "Tb", "Tb", "Tb", "Tb", "Tb", "Tb", "Tb", "Tb", "Tb", "Tb", "Tb", "Tb", "Tb", "Tb", "Tb", "Tb", "Tb", "Tb", "Tb", "Tb"], "cartesian_positions_angstrom": [[-0.491, 1.961, -15.852], [-0.139, 7.632, -15.176], [-2.124, 12.843, -14.848], [-6.086, 10.446, -14.506], [-3.485, 6.976, -14.276], [1.051, 5.225, -14.159], [-3.478, 10.627, -13.846], [-6.267, 7.501, -13.72], [-3.75, 4.214, -13.627], [-1.232, 3.138, -13.237], [-1.1, 9.878, -12.729], [1.591, 8.392, -12.292], [-4.526, 12.883, -12.287], [-0.052, 5.82, -11.539], [-2.319, 7.458, -11.79], [-4.405, 9.278, -11.437], [-6.637, 11.071, -11.781], [-3.689, 5.191, -11.051], [-7.581, 8.611, -11.279], [-2.391, 11.382, -10.288], [-2.02, 2.604, -10.138], [-6.138, 6.341, -9.716], [2.295, 6.742, -9.855], [-1.923, 8.034, -9.104], [-5.973, 11.705, -9.165], [-4.012, 9.888, -8.514], [0.027, 5.999, -8.585], [-0.078, 10.101, -8.572], [-4.017, 14.003, -8.074], [-3.895, 6.029, -8.349], [-0.027, 1.929, -8.503], [-4.001, 3.989, -7.117], [-4.082, 7.977, -6.96], [-3.908, 11.894, -6.92], [-0.025, 0.093, -6.978], [-0.145, 3.954, -7.093], [0.2, 8.084, -7.094], [-1.934, 11.99, -5.707], [-6.025, 8.026, -5.689], [-6.052, 11.975, -5.78], [2.021, 8.021, -5.673], [-2.039, 4.001, -5.738], [-1.944, 8.011, -5.788], [-2.001, 10.005, -4.164], [-6.003, 6.003, -4.164], [-6.003, 10.005, -4.164], [2.001, 6.003, -4.164], [-2.001, 2.001, -4.164], [-2.001, 6.003, -4.164], [0.0, 10.005, -2.616], [-4.002, 6.003, -2.616], [-4.002, 10.005, -2.616], [-4.002, 14.007, -2.616], [0.0, 2.001, -2.616], [0.0, 6.003, -2.616], [-4.002, 4.002, -1.308], [-4.002, 8.004, -1.308], [-4.002, 12.006, -1.308], [0.0, 0.0, -1.308], [0.0, 4.002, -1.308], [0.0, 8.004, -1.308], [-2.001, 12.006, 0.0], [-6.003, 8.004, 0.0], [-6.003, 12.006, 0.0], [2.001, 8.004, 0.0], [-2.001, 4.002, 0.0], [-2.001, 8.004, 0.0], [-2.001, 10.005, 1.549], [-6.003, 6.003, 1.549], [-6.003, 10.005, 1.549], [2.001, 6.003, 1.549], [-2.001, 2.001, 1.549], [-2.001, 6.003, 1.549], [0.0, 10.005, 3.098], [-4.002, 6.003, 3.098], [-4.002, 10.005, 3.098], [-4.002, 14.007, 3.098], [0.0, 2.001, 3.098], [0.0, 6.003, 3.098], [-4.002, 4.002, 4.406], [-4.002, 8.004, 4.406], [-4.002, 12.006, 4.406], [0.0, 0.0, 4.406], [0.0, 4.002, 4.406], [0.0, 8.004, 4.406], [-2.055, 12.028, 5.766], [-6.015, 7.855, 5.66], [-5.988, 11.96, 5.671], [2.016, 7.994, 5.752], [-1.963, 4.015, 5.734], [-2.012, 8.099, 5.762], [-1.221, 2.028, 7.109], [-2.106, 10.114, 7.481], [-2.429, 14.005, 7.405], [-6.368, 9.86, 7.055], [-1.779, 6.055, 7.242], [2.331, 5.917, 7.216], [-4.501, 9.824, 8.772], [-3.91, 5.782, 8.802], [0.248, 6.146, 8.956], [2.349, 10.323, 9.609], [-0.132, 9.118, 9.723], [1.1, 3.389, 9.956], [-3.437, 7.86, 9.879], [-3.009, 4.168, 10.479], [2.917, 7.29, 10.025], [-1.95, 13.819, 10.75], [-4.663, 12.805, 11.118], [1.081, 0.607, 11.496], [-0.869, 11.157, 11.504], [-3.4, 10.382, 11.177], [-1.316, 6.249, 11.473], [0.965, 7.869, 11.918], [2.735, 9.912, 12.4], [-4.446, 7.809, 12.465], [0.156, 4.251, 12.578], [2.13, 2.682, 13.531], [-3.792, 13.014, 13.335], [-0.399, 12.915, 13.634], [-0.693, 9.163, 13.595], [1.506, 6.226, 13.97], [-2.76, 15.46, 14.215], [-1.948, 6.64, 14.257], [-2.852, 10.989, 14.357], [-0.067, 1.624, 15.026], [-1.238, 4.078, 15.103], [-3.752, 8.509, 15.327], [-0.91, 10.678, 16.525], [1.104, 5.023, 16.544], [-4.064, 5.715, 17.251], [1.595, 2.282, 17.24], [-0.785, 7.196, 16.812], [-3.897, 12.827, 16.368], [2.261, 8.703, 16.974], [-6.44, 7.38, 19.223], [-0.993, 4.27, 18.535], [-3.221, 8.917, 18.81], [2.202, 5.718, 19.114], [0.184, 10.455, 19.555], [-3.454, 5.599, 20.635], [-5.434, 10.593, 20.885], [-0.375, 7.346, 20.371], [-2.586, 12.226, 19.808], [-0.804, 1.358, 20.441], [-5.008, 7.652, 22.635], [0.119, 4.549, 21.9], [-2.054, 9.485, 22.179], [-4.417, 14.334, 22.234], [-2.523, 4.124, 23.866]]}, "structure_relaxed_in_r2scan": {"lattice_angstrom": [[4.002, 8.004, 0.0], [-8.004, 8.004, 0.0], [-1.686, 4.733, 38.536]], "species": ["P", "Tb", "Tb", "Tb", "Tb", "P", "P", "P", "P", "Tb", "Tb", "In", "Tb", "Tb", "P", "Tb", "P", "Tb", "Tb", "In", "In", "In", "In", "Tb", "Tb", "P", "P", "P", "P", "P", "P", "Ga", "Ga", "Ga", "Ga", "Ga", "Ga", "P", "P", "P", "P", "P", "P", "In", "In", "In", "In", "In", "In", "P", "P", "P", "P", "P", "P", "Ga", "Ga", "Ga", "Ga", "Ga", "Ga", "P", "P", "P", "P", "P", "P", "In", "In", "In", "In", "In", "In", "P", "P", "P", "P", "P", "P", "Ga", "Ga", "Ga", "Ga", "Ga", "Ga", "P", "P", "P", "P", "P", "P", "In", "In", "In", "In", "In", "In", "P", "P", "P", "P", "Tb", "Tb", "Ga", "Ga", "Tb", "Tb", "P", "P", "P", "Tb", "Tb", "P", "Tb", "Ga", "P", "Tb", "Ga", "Tb", "Tb", "Tb", "Tb", "P", "Ga", "P", "Tb", "Tb", "Tb", "P", "Tb", "Tb", "Tb", "Tb", "Tb", "Tb", "Tb", "Tb", "Tb", "Tb", "Tb", "Tb", "Tb", "Tb", "Tb", "Tb", "Tb", "Tb", "Tb", "Tb"], "cartesian_positions_angstrom": [[-0.401, 2.001, -15.836], [-0.08, 7.691, -15.129], [-2.082, 12.933, -14.828], [-6.053, 10.427, -14.455], [-3.41, 6.97, -14.341], [1.169, 5.247, -14.156], [-3.432, 10.715, -13.808], [-6.235, 7.558, -13.73], [-3.745, 4.248, -13.586], [-1.223, 3.084, -13.233], [-1.058, 9.887, -12.715], [1.612, 8.361, -12.339], [-4.543, 12.928, -12.27], [-0.054, 5.761, -11.585], [-2.301, 7.459, -11.816], [-4.353, 9.376, -11.435], [-6.66, 11.063, -11.761], [-3.699, 5.235, -11.044], [-7.543, 8.575, -11.25], [-2.318, 11.358, -10.251], [-2.035, 2.59, -10.172], [-6.144, 6.268, -9.701], [2.221, 6.788, -9.858], [-1.93, 8.049, -9.117], [-5.995, 11.728, -9.156], [-4.01, 9.913, -8.541], [0.012, 6.013, -8.59], [-0.074, 10.088, -8.556], [-4.068, 13.984, -8.104], [-3.899, 6.04, -8.336], [-0.061, 1.929, -8.504], [-4.003, 3.99, -7.114], [-4.081, 7.997, -6.954], [-3.921, 11.88, -6.926], [-0.038, 0.078, -6.997], [-0.147, 3.952, -7.087], [0.16, 8.039, -7.065], [-1.943, 11.994, -5.709], [-6.043, 8.019, -5.696], [-6.057, 11.976, -5.776], [2.014, 8.016, -5.678], [-2.049, 4.001, -5.734], [-1.967, 8.009, -5.769], [-2.001, 10.005, -4.164], [-6.003, 6.003, -4.164], [-6.003, 10.005, -4.164], [2.001, 6.003, -4.164], [-2.001, 2.001, -4.164], [-2.001, 6.003, -4.164], [0.0, 10.005, -2.616], [-4.002, 6.003, -2.616], [-4.002, 10.005, -2.616], [-4.002, 14.007, -2.616], [0.0, 2.001, -2.616], [0.0, 6.003, -2.616], [-4.002, 4.002, -1.308], [-4.002, 8.004, -1.308], [-4.002, 12.006, -1.308], [0.0, 0.0, -1.308], [0.0, 4.002, -1.308], [0.0, 8.004, -1.308], [-2.001, 12.006, 0.0], [-6.003, 8.004, 0.0], [-6.003, 12.006, 0.0], [2.001, 8.004, 0.0], [-2.001, 4.002, 0.0], [-2.001, 8.004, 0.0], [-2.001, 10.005, 1.549], [-6.003, 6.003, 1.549], [-6.003, 10.005, 1.549], [2.001, 6.003, 1.549], [-2.001, 2.001, 1.549], [-2.001, 6.003, 1.549], [0.0, 10.005, 3.098], [-4.002, 6.003, 3.098], [-4.002, 10.005, 3.098], [-4.002, 14.007, 3.098], [0.0, 2.001, 3.098], [0.0, 6.003, 3.098], [-4.002, 4.002, 4.406], [-4.002, 8.004, 4.406], [-4.002, 12.006, 4.406], [0.0, 0.0, 4.406], [0.0, 4.002, 4.406], [0.0, 8.004, 4.406], [-2.054, 12.046, 5.777], [-6.018, 7.838, 5.655], [-6.0, 11.976, 5.662], [2.011, 8.002, 5.744], [-1.964, 4.008, 5.727], [-2.012, 8.101, 5.756], [-1.233, 2.025, 7.128], [-2.116, 10.126, 7.498], [-2.46, 14.017, 7.463], [-6.386, 9.858, 7.036], [-1.771, 6.052, 7.238], [2.326, 5.922, 7.229], [-4.516, 9.882, 8.737], [-3.884, 5.78, 8.791], [0.21, 6.192, 8.97], [2.373, 10.344, 9.641], [-0.086, 9.107, 9.679], [1.082, 3.47, 9.897], [-3.473, 7.867, 9.809], [-3.006, 4.146, 10.531], [2.946, 7.241, 9.993], [-1.928, 13.756, 10.721], [-4.718, 12.772, 11.231], [1.145, 0.531, 11.5], [-0.849, 11.124, 11.548], [-3.377, 10.352, 11.136], [-1.408, 6.301, 11.501], [0.947, 7.873, 11.901], [2.839, 9.824, 12.443], [-4.516, 7.79, 12.401], [0.131, 4.249, 12.526], [2.196, 2.674, 13.415], [-3.643, 12.981, 13.329], [-0.399, 12.898, 13.645], [-0.636, 9.145, 13.646], [1.662, 6.15, 13.822], [-2.754, 15.454, 14.267], [-1.975, 6.65, 14.253], [-2.872, 10.92, 14.404], [0.072, 1.696, 15.022], [-1.134, 4.137, 15.078], [-3.798, 8.448, 15.333], [-0.821, 10.701, 16.536], [1.184, 5.131, 16.49], [-4.004, 5.714, 17.202], [1.648, 2.377, 17.255], [-0.789, 7.219, 16.809], [-3.839, 12.856, 16.414], [2.294, 8.678, 16.809], [-6.365, 7.356, 19.088], [-0.994, 4.344, 18.47], [-3.195, 9.014, 18.724], [2.243, 5.772, 19.088], [0.28, 10.496, 19.634], [-3.462, 5.739, 20.46], [-5.448, 10.537, 20.778], [-0.374, 7.368, 20.31], [-2.594, 12.241, 19.809], [-0.65, 1.311, 20.202], [-5.024, 7.647, 22.596], [0.12, 4.502, 21.731], [-2.093, 9.455, 22.131], [-4.416, 14.394, 22.17], [-2.567, 4.097, 23.643]]}}], "notes_on_the_results": {"notes": ["in cell 1 the two interfaces together are rich in the semiconductor's anions, as the search could choose among a face's endings and add atoms; a real contact with fewer to draw on could have another barrier", "at electron barriers under 0.15 eV the Fermi level is inside r²SCAN's own conduction band, whose electrons may hold the barrier up", "in its cell the two crystals have mixed, so the interface isn't abrupt: the barrier there is that of the mixed layer found, and not of the contact's own crystal and face, and the interface energy includes the heat of that reaction, as far as this thin cell and short search let it go", "the search could add or remove atoms at the chemical potentials given, as if from a reservoir, and the interface energy includes what that gained; had the two crystals been their only source, with pure elements left over or the alloy's proportions shifted, the same cells would give −3.40 J/m², or less if those elements reacted in turn", "in cell 1 the thin contact has sheared, changed its structure or lost its order, as most atoms in its middle have left its crystal's sites, and the interface energy includes what that gained", "along (001) this ordered alloy is a stack of pure planes, and the search tried only three of each face's four endings, so which parent compound's layer meets the contact, and a surplus of up to a plane, may come from that limit or from only a slight preference"]}, "run_times": ["structure search with the learned potential PET-MAD, 2 runs (96 to 149 atoms): 385 to 634 s each on 16 vCPUs (AMD EPYC).", "r²SCAN relaxation in our DFT code (149 atoms): 223 s on 16 vCPUs (AMD EPYC).", "r²SCAN single point in our DFT code (149 atoms): 398 s on 60 vCPUs (AMD EPYC)."]}